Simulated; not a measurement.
{"reaction": "BiPh3 + NH3 → BiPh2(NH2) + C6H6", "what": "Exchange of Ph in triphenylbismuth with NH3, in the gas", "ligands": {"Ph": "phenyl", "NH2": "amido"}, "about": "Each species is calculated as one uncharged molecule in vacuum, in its lowest form found, whatever its form in a real solid, liquid or vapour. Molecules are chosen to fill series, and some have never been made.", "series": ["Exchange of X in BiX3 with NH3, in the gas", "Exchange of Ph in BiPh3 with a co-reactant, in the gas"], "method": {"program": "The DFT code, in Gaussian basis sets, with all electrons and scalar relativity (X2C).", "structures": "Shapes, conformers and spins were searched with the learned potential OrbMol-v2. The lowest few of each spin were then relaxed in PBE0-D3(BJ), which also gave the harmonic vibrations. That used x2c-TZVPPall on C and H, and the energies' basis on other atoms.", "energies": "Single points on those structures, each with a search for lower electronic states, in x2c-TZVPPall (quadruple zeta from K on) with added diffuse functions, and with no counterpoise correction. Open shells are unrestricted, and so is a singlet where that lowers it. Each species has the spin that is lowest in ωB97M-V, which is the main method. ωB97M(2) is a double hybrid.", "CCSD(T)": "On restricted Hartree–Fock orbitals, in x2c-TZVPPall, plus MP2's change on going to x2c-QZVPPall with added diffuse functions. Hf to Hg instead have cc-pwCVTZ-PP and cc-pwCVQZ-PP, with core potentials. The valence is correlated, with any shells just under it, and the rest is frozen. It isn't extrapolated to a complete basis.", "thermal_terms": "An ideal gas at 1 bar, of rigid rotors with PBE0-D3(BJ)'s unscaled harmonic vibrations. The entropy of modes under about 100 cm⁻¹ is damped by Grimme's formula. Only one conformer counts, so entropies and free energies of floppy molecules are rough. All the methods share these terms, and the spin–orbit shift.", "charges_and_bond_orders": "Intrinsic charges and spin populations come from the DFT code's own form of intrinsic atomic orbitals, and bond orders are Wiberg–Mayer indices in similar orbitals.", "spin_orbit_coupling": "Its shift is that of self-consistent two-component PBE0, in a triple-zeta basis with spin–orbit core potentials on heavy atoms. A light degenerate radical has its first-order lowering instead, and a free F, Cl or Br atom has its hydride's shift plus that lowering (an atom's from the DFT code's built-in PBE atom)."}, "check_against_measurements": "This reaction counts as unchecked, as the check had too few cases like it. On 30 measured exchange enthalpies (nearly all the mean, per ligand, of replacing all of a centre's halides, methyls or hydrides with HF or water), ωB97M-V is off by a mean of 5 kJ/mol (11%), and passes the marks that were set beforehand.", "check_of_the_search": "Of 139 random reactions that were searched again, with 2.5 times the effort and other random starts, 0 of 263 species and 2 of 32 saddles came out over 4 kJ/mol lower. The largest fall in a barrier was 41 kJ/mol (13%). The reaction enthalpies moved by a mean of 0.1 kJ/mol (0.04%). That leaves out 1 whose repeat hadn't ended.", "products_less_reactants": {"enthalpy_at_298_K_kJ_per_mol": {"ωB97M-V": -1.2, "PBE0-D3(BJ)": 1.2, "r²SCAN-D4": -5.3, "ωB97M(2)": 3.4, "CCSD(T)": 4.5}, "agreement": "The 5 values disagree on its sign. They span 10 kJ/mol.", "its_parts_kJ_per_mol": {"ωB97M-V electronic energy": -1.5, "spin–orbit shift": 1.4, "PBE0-D3(BJ) zero-point energy": 3.5, "heating to 298 K": -4.7}, "PBE0-D3(BJ)_entropy_at_298_K_J_per_mol_K": 24, "ωB97M-V_Gibbs_energy_at_1_bar_kJ_per_mol": {"298 K": -8, "500 K": -15, "700 K": -22}, "D3(BJ)_dispersion's_part_of_PBE0's_value_kJ_per_mol": 13.5}, "barrier": {"path": "One step, in the reactant's spin, in which one molecule of the co-reactant binds to the centre, and passes a hydrogen to the leaving ligand's donor atom. No other mechanism was searched, and one may be faster. Any complex of the two reactants isn't calculated here. Where a Lewis acid meets a base such as NH3 or H2O, the barrier from their complex can be higher by 100 kJ/mol or more.", "search": "It's the lowest found in 32 tries with the learned potential OrbMol-v2, refined in PBE0-D3(BJ). Only the potential's own saddle, which lies close by, was followed downhill to both sides.", "check_against_measurements": "This kind of step is unchecked, as the check had no such case. A check on 9 measured activation energies (of β-hydride elimination from alkyls of B, Al and Ga, and of the decay of SiH4, Si2H6 and GeH4) missed its marks, as only 5 gave a saddle in PBE0. With ωB97M-V added for such saddles, 9 of the same cases give one, and ωB97M-V is off by a mean of 10 kJ/mol (6.3%), and most on Si2H6, whose saddle lies under its products. Its changes between like molecules are 83% off, and too few are clear for a verdict.", "from_the_separate_reactants_to_the_saddle_without_tunnelling": {"enthalpy_at_298_K_kJ_per_mol": {"ωB97M-V": 164.2, "PBE0-D3(BJ)": 148.9, "r²SCAN-D4": 142.2, "ωB97M(2)": 167.5, "CCSD(T)": 167.5}, "agreement": "The 5 values agree on its sign. They span 25 kJ/mol, or 15% of ωB97M-V's.", "its_parts_kJ_per_mol": {"ωB97M-V electronic energy": 172.0, "spin–orbit shift": 1.3, "PBE0-D3(BJ) zero-point energy": -5.2, "heating to 298 K": -3.8}, "PBE0-D3(BJ)_entropy_at_298_K_J_per_mol_K": -139, "ωB97M-V_Gibbs_energy_at_1_bar_kJ_per_mol": {"298 K": 206, "500 K": 235, "700 K": 265}, "D3(BJ)_dispersion's_part_of_PBE0's_value_kJ_per_mol": -9.7}, "saddle_in_PBE0-D3(BJ)": {"imaginary_wavenumber_cm⁻¹": 832, "breaking": [{"bond": "N–H", "length_Å": 1.151, "order": 0.57}, {"bond": "Bi–C", "length_Å": 2.794, "order": 0.27}], "forming": [{"bond": "C–H", "length_Å": 1.599, "order": 0.28}, {"bond": "Bi–N", "length_Å": 2.305, "order": 0.55}], "moving_hydrogen's_intrinsic_charge_e": 0.28, "centre's_intrinsic_charge_e": 0.93, "atoms_Å": "Bi 0.000 0.000 0.000; C 2.924 0.483 -2.342; C 3.447 0.159 -3.588; C 2.621 0.153 -4.703; C 1.279 0.478 -4.560; C 0.777 0.800 -3.305; C 1.577 0.813 -2.158; H 3.596 0.469 -1.487; H 4.498 -0.091 -3.692; H 3.020 -0.102 -5.678; H 0.626 0.476 -5.426; H -0.283 1.041 -3.228; C -0.398 1.313 3.039; C -0.935 1.356 4.320; C -1.827 0.378 4.734; C -2.183 -0.638 3.861; C -1.646 -0.670 2.581; C -0.742 0.299 2.149; H 0.302 2.087 2.747; H -0.654 2.154 4.997; H -2.245 0.410 5.733; H -2.880 -1.406 4.176; H -1.944 -1.478 1.916; C 2.409 -2.003 -0.235; C 3.465 -2.809 0.164; C 3.875 -2.811 1.489; C 3.223 -2.012 2.416; C 2.158 -1.214 2.021; C 1.751 -1.199 0.691; H 2.117 -1.988 -1.279; H 3.972 -3.431 -0.564; H 4.704 -3.436 1.800; H 3.538 -2.013 3.453; H 1.638 -0.612 2.758; N 1.046 2.045 0.185; H 1.371 1.751 -0.879; H 1.808 2.081 0.851; H 0.472 2.875 0.281"}}, "rates": {"method": "Transition-state theory for this one path, with no tunnelling or recrossing, for a free precursor molecule in 100 Pa of the co-reactant. It's capped where the step or its reverse would outrun the collisions of hard spheres 5 Å across. Where the two bind by over about 90 kJ/mol, most of the precursor can be held as their complex, and reacts more slowly than this. It's the forward rate alone, in the high-pressure limit, so a small molecule at a reactor's pressure can be far slower, and a surface far faster. The rates aren't checked against measurements, and an error of 10 kJ/mol changes one 8-fold at 300 °C. The methods share their entropies, whose error can be tenfold too, and isn't in the spread.", "200 °C": {"log10_of_the_rate_per_s": {"ωB97M-V": -15.6, "PBE0-D3(BJ)": -13.9, "r²SCAN-D4": -13.1, "ωB97M(2)": -15.9, "CCSD(T)": -15.9}, "spread_across_methods_in_powers_of_ten": 2.8, "in_ωB97M-V": {"set_by": "the saddle", "ΔH_kJ_per_mol": 165, "log10_of_the_prefactor_of_exp(−ΔH/RT)_per_s": 2.6}}, "300 °C": {"log10_of_the_rate_per_s": {"ωB97M-V": -12.4, "PBE0-D3(BJ)": -11.0, "r²SCAN-D4": -10.4, "ωB97M(2)": -12.7, "CCSD(T)": -12.7}, "spread_across_methods_in_powers_of_ten": 2.3, "in_ωB97M-V": {"set_by": "the saddle", "ΔH_kJ_per_mol": 166, "log10_of_the_prefactor_of_exp(−ΔH/RT)_per_s": 2.7}}, "400 °C": {"log10_of_the_rate_per_s": {"ωB97M-V": -10.1, "PBE0-D3(BJ)": -8.9, "r²SCAN-D4": -8.4, "ωB97M(2)": -10.4, "CCSD(T)": -10.4}, "spread_across_methods_in_powers_of_ten": 2.0, "in_ωB97M-V": {"set_by": "the saddle", "ΔH_kJ_per_mol": 167, "log10_of_the_prefactor_of_exp(−ΔH/RT)_per_s": 2.8}}}, "species": [{"species": "BiPh3", "name": "triphenylbismuth", "formula": "C18H15Bi", "spin": "singlet", "starts_relaxed": {"by the learned potential": 32, "by DFT, until clearly higher": 1}, "in_PBE0-D3(BJ)": {"bonds_to_the_centre": [{"ligand": "Ph", "count": 3, "distances_Å": {"Bi–C": 2.24}, "bond_order": 0.9, "relaxed_force_constant_N_per_m": 192, "ligand's_intrinsic_charge_e": -0.24}], "angles_degrees": {"C–Bi–C": [94]}, "centre's_charge_e": {"intrinsic": 0.71, "Bader": 1.02}, "dipole_moment_D": 0.25, "highest_filled_level_eV": -6.63, "orbital_gap_eV": 5.98, "zero_point_energy_kJ_per_mol": 712.1, "entropy_at_298_K_J_per_mol_K": 558, "strongest_harmonic_infrared_bands_[cm⁻¹,km/mol]": [[721, 92], [750, 88], [1470, 31], [3197, 49], [3209, 87]], "atoms_Å": "Bi 0.000 0.000 0.000; C 2.870 1.130 -0.875; C 3.764 1.978 -1.514; C 3.296 3.015 -2.308; C 1.931 3.201 -2.465; C 1.038 2.349 -1.828; C 1.500 1.311 -1.024; H 3.248 0.325 -0.254; H 4.830 1.829 -1.389; H 3.995 3.677 -2.805; H 1.559 4.008 -3.085; H -0.028 2.509 -1.962; C 0.739 2.368 2.031; C 0.666 3.110 3.202; C -0.225 2.751 4.203; C -1.047 1.647 4.029; C -0.976 0.907 2.856; C -0.080 1.259 1.850; H 1.442 2.656 1.258; H 1.310 3.972 3.333; H -0.280 3.330 5.116; H -1.745 1.361 4.807; H -1.627 0.047 2.737; C 1.930 -2.489 0.054; C 2.897 -3.372 0.514; C 3.484 -3.172 1.755; C 3.101 -2.088 2.531; C 2.136 -1.203 2.068; C 1.545 -1.396 0.825; H 1.482 -2.661 -0.920; H 3.191 -4.218 -0.096; H 4.238 -3.861 2.117; H 3.556 -1.928 3.502; H 1.849 -0.356 2.682"}}, {"species": "NH3", "name": "ammonia", "formula": "H3N", "smiles": "N", "spin": "singlet"}, {"species": "BiPh2(NH2)", "name": "amidodiphenylbismuth", "formula": "C12H12BiN", "spin": "singlet", "starts_relaxed": {"by the learned potential": 32, "by DFT, until clearly higher": 2}, "in_PBE0-D3(BJ)": {"bonds_to_the_centre": [{"ligand": "Ph", "count": 2, "distances_Å": {"Bi–C": 2.243}, "bond_order": 0.88, "relaxed_force_constant_N_per_m": 186, "ligand's_intrinsic_charge_e": -0.25}, {"ligand": "NH2", "count": 1, "distances_Å": {"Bi–N": 2.15}, "bond_order": 0.88, "relaxed_force_constant_N_per_m": 206, "ligand's_intrinsic_charge_e": -0.35}], "angles_degrees": {"C–Bi–C": [93], "C–Bi–N": [92, 96]}, "centre's_charge_e": {"intrinsic": 0.86, "Bader": 1.16}, "dipole_moment_D": 1.29, "highest_filled_level_eV": -6.71, "orbital_gap_eV": 5.81, "zero_point_energy_kJ_per_mol": 541.1, "entropy_at_298_K_J_per_mol_K": 506, "strongest_harmonic_infrared_bands_[cm⁻¹,km/mol]": [[505, 61], [687, 52], [722, 64], [750, 67], [3208, 56]], "atoms_Å": "Bi 0.000 0.000 0.000; C 3.131 0.674 -0.188; C 4.352 0.893 -0.810; C 4.471 0.743 -2.184; C 3.366 0.373 -2.937; C 2.145 0.156 -2.313; C 2.015 0.307 -0.935; H 3.052 0.782 0.889; H 5.214 1.179 -0.219; H 5.426 0.911 -2.668; H 3.455 0.252 -4.010; H 1.290 -0.134 -2.916; C 1.589 -1.373 2.373; C 2.109 -1.533 3.649; C 1.890 -0.559 4.614; C 1.151 0.571 4.299; C 0.629 0.731 3.021; C 0.849 -0.239 2.052; H 1.779 -2.138 1.627; H 2.688 -2.417 3.890; H 2.296 -0.683 5.611; H 0.979 1.333 5.051; H 0.054 1.616 2.769; N -0.421 2.081 0.342; H -1.142 2.388 -0.301; H 0.405 2.628 0.127"}}, {"species": "C6H6", "name": "benzene", "formula": "C6H6", "smiles": "c1ccccc1", "spin": "singlet"}], "run_times": ["search over shapes, conformers and spins, with the learned potential OrbMol-v2, 4 runs (4 to 34 atoms): 11 to 292 s each on 4 vCPUs (AMD EPYC).", "PBE0-D3(BJ) relaxations and vibrations, in the DFT code, 2 runs (26 to 34 atoms): 676 to 708 s each on 16 vCPUs (AMD EPYC).", "single points in four functionals, with PBE0's charges and bond orders, in the DFT code, 3 runs (26 to 38 atoms): 203 to 403 s each on 16 vCPUs (AMD EPYC).", "PBE0-D3(BJ) relaxations and vibrations, in the DFT code, 2 runs (4 to 12 atoms): 7 to 37 s each on 4 vCPUs (AMD EPYC).", "single points in four functionals, with PBE0's charges and bond orders, in the DFT code, 2 runs (4 to 12 atoms): 15 to 59 s each on 4 vCPUs (AMD EPYC).", "PBE0 single points without and with spin–orbit coupling, in the DFT code, 2 runs (34 to 38 atoms): 42 to 43 s each on 16 vCPUs (AMD EPYC).", "CCSD(T) in a triple-zeta basis, and MP2 in a quadruple-zeta one, in the DFT code, 2 runs (34 to 38 atoms): 118 to 238 s each on one H200.", "PBE0 single points without and with spin–orbit coupling, in the DFT code, 2 runs (4 to 12 atoms): 3 to 6 s each on 4 vCPUs (AMD EPYC).", "CCSD(T) in a triple-zeta basis, and MP2 in a quadruple-zeta one, in the DFT code (4 atoms): 3 s on 4 vCPUs (AMD EPYC).", "PBE0 single points without and with spin–orbit coupling, in the DFT code (26 atoms): 41 s on 8 vCPUs (AMD EPYC).", "CCSD(T) in a triple-zeta basis, and MP2 in a quadruple-zeta one, in the DFT code (26 atoms): 66 s on one H100.", "CCSD(T) in a triple-zeta basis, and MP2 in a quadruple-zeta one, in the DFT code (12 atoms): 21 s on 16 vCPUs (AMD EPYC).", "search for the saddle point, with the learned potential OrbMol-v2 (38 atoms): 1,222 s on 4 vCPUs (AMD EPYC).", "PBE0-D3(BJ) saddle search and vibrations, in the DFT code (38 atoms): 882 s on 16 vCPUs (AMD EPYC)."]}